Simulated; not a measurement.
{"formula": "EuIF", "space_group": "P4/nmm", "property": "electric field gradients and quadrupole couplings", "method": {"name": "r²SCAN+rVV10", "program": "dft", "known_error": "In our tests on 74 crystals, none a known magnet or with a U, 83 quadrupole couplings lay typically 10% from the measured ones, but small ones can be far off, and in four salts with nearly degenerate d orbitals Fe's Mössbauer splittings were mostly 1.6 to 3 times too large."}, "notes": ["The gradients are for atoms at rest. Vzz is the tensor's principal value of largest size. A coupling is the size of eQVzz/h, for the isotope's tabulated quadrupole moment Q (Stone, IAEA, INDC(NDS)-0833, 2021).", "Spin–orbit coupling is left out, which can move the gradients at and beside Eu and I. In our tests it moved some heavy elements' by next to nothing, and Bi's in Bi₂Se₃ by over half.", "We haven't compared a gradient at Eu with measurement, so the known error doesn't cover it.", "The gradients are those of the magnetic state, whose order, uneven filling of the orbitals or slight distortion can give a site a gradient or an asymmetry that the structure's symmetry forbids. Where it makes a site's atoms differ, the largest is given. An NQR line leaves out the hyperfine field of that order, which would split it.", "The remaining notes are on the crystal's structure and ground state.", "r²SCAN can make the volume of a compound of divalent Eu 5% too small.", "r²SCAN puts europium's filled 4f states too high, so the real gap may be much wider than r²SCAN's.", "With spin–orbit coupling a gap in r²SCAN+rVV10 is usually too narrow, so it needn't be nearer the real one than the gap without.", "r²SCAN+rVV10 can choose the wrong magnetic order, or give one to a crystal that really has none."], "caution": "The crystal's structure or ground state is in some doubt; see the notes after the results.", "values": {"sites": {"Eu": {"Vzz_1e21_V_per_m2": 7.83, "asymmetry": 0.0, "isotope": "151Eu", "quadrupole_coupling_size_MHz": 171, "highest_NQR_line_MHz": 51.3}, "I": {"Vzz_1e21_V_per_m2": -4.63, "asymmetry": 0.0, "Vzz_axis": "along c", "isotope": "127I", "quadrupole_coupling_size_MHz": 77.0, "highest_NQR_line_MHz": 23.1}, "F": {"Vzz_1e21_V_per_m2": -0.25, "asymmetry": 0.0}}}, "structure": {"origin_choice": 2, "cell": {"a": 4.197, "c": 8.772}, "sites": [["Eu", "2c", 0.25, 0.25, 0.1547], ["I", "2c", 0.25, 0.25, 0.6678], ["F", "2a", 0.75, 0.25, 0]], "relaxed_in": "r²SCAN+rVV10", "starting_structure": "a calculated one from the Alexandria database"}, "ground_state": {"method": "r²SCAN+rVV10", "program": "dft", "energy_above_hull_meV_per_atom": 0, "magnetic_order": "ferromagnetic", "kind_of_order_is_decided_in_this_method": false}, "notes_on_the_results": {"notes": ["By Löwdin's projections, I's p orbital along the axis of Vzz holds 1.79 electrons, and the two across it 1.75 each on average. These counts move charge from anions to cations, so they compare only between sites with like neighbours, and to about 0.03 electron. In our tests an imbalance of under 0.2 electron followed the gradient poorly.", "The remaining notes are on the crystal's structure and ground state.", "The magnetic order is undecided, since the lowest states are too close to rank with confidence.", "The gap depends on the order: in r²SCAN+rVV10 and on the same k-points, another state, with opposed spins and no net moment, has a gap that is 0.16 eV wider."]}, "run_times": {"this_property": ["r²SCAN+rVV10 single point with electric field gradients (6 atoms, 294 k-points, spin-polarised): 46 s on 4 vCPUs (Intel Xeon).", "r²SCAN+rVV10 single point (6 atoms, 294 k-points, spin-polarised): 36 s on 4 vCPUs (Intel Xeon).", "Together these used 5.5 vCPU-minutes."]}}